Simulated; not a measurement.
{"formula": "K2MoO3S", "space_group": "C2/m", "property": "refractive index and optical absorption", "method": {"name": "r²SCAN by independent particles, moved to HSE06's gap, without excitons, local fields, phonons or spin–orbit coupling", "program": "dft", "known_error": "In our tests on 54 crystals with direct gaps over 1.2 eV, it missed the refractive index measured below the gap by 3% on average, while Abbe numbers were about a quarter too high, and absorption near the edge was often only half the measured."}, "notes": ["The onsets share the error of HSE06's gap. In our tests on 35 oxides of early transition metals to which it gave over 4 eV, HSE06's gap was always wider than the measured one, mostly an edge of absorption, by 1.0 eV on average.", "Coordinates of k are in the reciprocal axes of the conventional cell.", "The remaining notes are on the crystal's structure and ground state.", "In a wide-gap oxide of Ti, V, Nb, Ta, Mo or W, the gap in r²SCAN is typically 0 to 15% below the measured edge of absorption, by our tests."], "structure": {"cell": {"a": 12.953, "b": 6.144, "c": 7.611, "beta": 109.24}, "sites": [["K", "4i", 0.0077, 0, 0.2952], ["K", "4i", 0.3265, 0, 0.7645], ["Mo", "4i", 0.3503, 0, 0.2908], ["O", "4i", 0.4493, 0, 0.1802], ["O", "8j", 0.1343, 0.2659, 0.5699], ["S", "4i", 0.1811, 0, 0.0824]], "relaxed_in": "r²SCAN", "starting_structure": "a calculated one from the Materials Project"}, "values": {"refractive_index_at_long_wavelengths": 1.91, "electronic_permittivity": 3.64, "refractive_index_at_589_nm": 1.97, "refractive_index_at_589_nm_by_polarisation": {"along b": 1.89, "at 22° from c": 1.89, "at 41° from a": 2.12}, "birefringence_at_long_wavelengths": 0.178, "birefringence_at_589_nm": 0.233, "abbe_number": 19, "onset_of_direct_absorption_at_1_per_μm_eV": 4.15, "onset_above_band_gap_eV": 0.12, "onset_of_direct_absorption_at_10_per_μm_eV": 4.29, "direct_absorption_at_589_nm_per_μm": 0, "efficiency_of_an_ideal_solar_cell_0.5_μm_thick_by_direct_absorption_percent": 0.0}, "ground_state": {"method": "r²SCAN", "program": "dft", "energy_above_hull_meV_per_atom": 0, "magnetic_order": "none"}, "notes_on_the_results": {"notes": ["Every transition is moved up by 0.77 eV, which makes the least direct gap 4.04 eV, as in HSE06. That is also its band gap, to within 0.02 eV.", "The transition across r²SCAN's least direct gap, at the zone-boundary point k = (1, 0, 0), is forbidden or nearly so: its Kane energy 2|p|²/m is under 0.01 eV. The first transition at that point whose mean Kane energy is 1 eV or more lies 0.70 eV higher.", "Some polarisation reaches 1 per μm at 4.11 eV, and at 4.39 eV all of them do, a spread of 0.29 eV. The first polarisation lies at 43° from a and the last at 31° from c, 83° apart.", "Up to 11 eV, the mean ε₂, smoothed, has 6 peaks, of which the lowest in energy and the most prominent are 4.8 at 4.9 eV, 4.3 at 6.9 eV, 4.2 at 8.1 eV and 3.6 at 9.9 eV."]}, "run_times": {"this_property": ["HSE06 single point with band energies (14 atoms, 3×3×3 k-mesh, bands at 6 k-points): 23 s on 16 vCPUs (AMD EPYC).", "r²SCAN single point with independent-particle optics, 2 runs (14 atoms, 60 k-points): 20 s (1 k-point for the optics, 36 empty bands) and 4.2 min (65 empty bands) on 4 vCPUs (AMD EPYC).", "Together these used 24 vCPU-minutes."]}}